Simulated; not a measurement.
{"property": "migration barrier, by several methods", "host": "Ga2O3", "host_structure": "β-phase", "defect": "interstitial Mg", "charge": 2, "unpaired_electrons": 0, "definition": "The highest point of the lowest path that was found on which the guest can travel without end in at least one direction, counted from the defect's lowest form (a form is a relaxed local minimum), at a fixed charge and spin. As for diffusion in equilibrium, the path needn't pass through that form, though a guest that starts there has to get out of it first. The guest may take a host atom's site while that atom stays beside it (within 3.3 Å for the lowest form, unless the path has a lower one, and about 4.5 Å on the way, or 0.3 Å more in the larger cell). It leaves out the energy to form the defect, and any trapping at others. That path is r²SCAN's, for travel along [0 1 0]. Only this charge was tried. It needn't be the stable one at a given Fermi level.", "in_every_method": "The structures are r²SCAN's, in fixed supercells on the host's r²SCAN lattice, and the other methods' values are at those. A method shares the doubts of those that it builds on. There is no zero-point, thermal or spin–orbit term, and the two functionals have no added dispersion term. The values are for supercells with no spin polarisation, and a state with opposite moments on two parts of the defect can be lower. A charged cell has a uniform background, and no correction, which would nearly cancel in a barrier.", "check_against_measurements": "The only measured barriers of interstitials in oxides were of H, Li and He in TiO₂, SnO₂ and In₂O₃. The methods agreed far better with each other than with those. The search can miss a lower form or path, which no later method would mend, and a measured barrier can include trapping or be along a harder direction.", "methods": [{"method": "r²SCAN", "program": "dft", "how": "Plane-wave PAW DFT, on the host's r²SCAN lattice, with the supercell fixed and all atoms free. Forms were relaxed from many starts and joined by climbing-image elastic bands, in r²SCAN at 420 eV, in 90 sites with one mean-value k-point. The search then went on from its low forms and hops in 240 sites with one mean-value k-point. In all it took 166 relaxations and 141 bands in r²SCAN. r²SCAN's barrier is from single points on the deciding structures, at 520 eV with 2×2×2 k-points. Those runs were made earlier, and aren't among the times below.", "known_error": "It missed 5 measured barriers in oxides by 0.42 eV on average (at worst 1.16 too low).", "barrier_eV": 0.62}, {"method": "HSE06", "program": "dft", "how": "r²SCAN's value, plus the change from r²SCAN to HSE06 in self-consistent single points, in 90 sites at 520 eV with one mean-value k-point.", "known_error": "It missed 5 measured barriers in oxides by 0.44 eV on average (at worst 1.17 too low).", "barrier_eV": 0.65}, {"method": "RPA+ on r²SCAN's orbitals", "program": "dft", "how": "r²SCAN's value, plus the change from r²SCAN to exact exchange with random-phase correlation and a local short-range correction, evaluated once on r²SCAN's orbitals. That is for the whole cell of 90 sites at 500 eV, without the cores' correlation, at the one k-point (½, ½, 0).", "known_error": "It missed 5 measured barriers in oxides by 0.47 eV on average (at worst 1.16 too low). Another k-point moved its change by up to 0.24 eV in a test with a small gap, and by 0.03 or less in four others.", "barrier_eV": 0.67, "each_run_with_its_scf": ["21.0 minutes on 32 vCPUs, with 22 GiB", "21.3 minutes on 32 vCPUs, with 22 GiB"]}, {"method": "RPA+ on HSE06's orbitals", "program": "dft", "how": "HSE06's value, plus the change from HSE06 to exact exchange with random-phase correlation and a local short-range correction, evaluated once on HSE06's orbitals. That is for the whole cell of 90 sites at 500 eV, without the cores' correlation, at the one k-point (½, ½, 0).", "known_error": "It missed 5 measured barriers in oxides by 0.47 eV on average (at worst 1.16 too low). Other k-points moved its change by up to 0.05 eV in five hops in Si and Ge.", "barrier_eV": 0.68, "each_run_with_its_scf": ["29.9 minutes on 32 vCPUs, with 32 GiB", "27.7 minutes on 32 vCPUs, with 32 GiB"]}, {"method": "CCSD(T) embedded in RPA+", "program": "dft", "how": "The value in RPA+ on HSE06's orbitals, plus the change when coupled cluster with singles, doubles and perturbative triples replaces it for a region around the defect, in the same cell and at the same k-point. It keeps about 8 to 11 virtual natural orbitals for each occupied one, with an MP2 correction for more. The rest of the crystal stays in RPA+.", "known_error": "It missed 5 measured barriers in oxides by 0.46 eV on average (at worst 1.13 too low). A larger region or more virtual orbitals moved it by up to 0.03 eV in five simple closed-shell hops.", "why_null": "It wasn't run, since a region of whole shells, with all the nearest neighbours of the atoms that change, would have over about 48 occupied orbitals, the limit that was set for these machines' memory.", "barrier_eV": null}], "structures": {"about": "r²SCAN's places in the smaller cell, in Å, of the atoms near the change, at the minimum and then at the saddle, where like atoms are paired by nearness. The saddle needn't lie beside the minimum, so the arrows needn't show a single hop, and an atom's periodic image may be nearer to the guest than the place that is shown.", "unit_cell_ang": [[12.255, 0.0, 0.0], [0.0, 3.039, 0.0], [-1.386, 0.0, 5.64]], "supercell_ang": [[0.0, -9.117, 0.0], [7.513, -4.558, -5.64], [10.869, 0.0, 5.64]], "atoms": ["Mg 0.00 0.00 0.00 → -0.03 -0.23 -2.22", "Ga 1.07 -1.59 -2.22 → 2.11 -1.68 -2.84", "Ga 2.69 -4.56 -3.78 → 3.77 -4.52 -4.37", "Ga 5.51 -4.56 -4.04 → 6.97 -4.57 -5.04", "Ga 1.07 1.58 -2.22 → 1.77 1.64 -2.42", "O 2.06 3.15 -1.96 → 2.06 3.22 -1.69", "O 2.06 -3.15 -1.96 → 2.09 -3.08 -1.72", "O 5.31 -4.56 -5.83 → 5.03 -4.52 -5.72", "O 0.53 1.52 -3.94 → 0.65 1.45 -3.84", "O 0.53 -1.51 -3.94 → 0.59 -1.44 -3.84", "O 2.76 -3.03 -4.77 → 2.78 -2.91 -4.54", "O 2.76 -6.09 -4.77 → 2.77 -6.06 -4.64", "O 4.24 -4.56 -2.73 → 4.34 -4.54 -2.63", "O 1.92 0.00 -1.75 → 1.97 -0.09 -1.80", "O -0.24 1.71 -0.91 → -0.31 1.39 -0.89", "O -0.24 -1.71 -0.91 → -0.46 -1.48 -0.76", "O 6.62 -6.04 -3.80 → 6.59 -6.11 -3.86", "O 6.62 -3.08 -3.80 → 6.63 -3.01 -3.91", "O 1.56 0.00 1.04 → 1.39 -0.01 0.96", "O -1.81 0.00 -2.67 → -1.90 -0.03 -2.70", "O 0.74 -4.56 -3.85 → 0.58 -4.52 -3.89", "O 4.19 -1.54 -2.64 → 4.07 -1.50 -2.68", "O 4.19 1.53 -2.64 → 3.88 1.54 -2.63", "O 2.81 0.00 -4.69 → 2.84 -0.05 -4.67", "Ga 3.78 -1.54 -4.43 → 4.03 -1.48 -4.56", "Ga 0.82 -4.56 -1.97 → 0.97 -4.47 -2.11", "Ga -2.18 -1.53 -1.52 → -2.30 -1.57 -1.41", "Ga 3.93 -2.98 -1.38 → 3.99 -3.11 -1.37", "Ga 0.86 -6.15 -5.17 → 0.88 -6.06 -5.07", "Ga 0.86 -2.96 -5.17 → 0.85 -3.04 -5.12", "Ga 3.93 2.98 -1.38 → 3.98 3.13 -1.42", "Ga -2.18 1.53 -1.52 → -2.19 1.53 -1.52", "Ga 3.89 0.00 -1.49 → 3.94 0.01 -1.34", "Ga 3.78 1.54 -4.43 → 3.81 1.53 -4.49", "Ga 7.00 -7.58 -5.03 → 7.02 -7.57 -5.09", "Ga 7.00 -1.53 -5.03 → 7.11 -1.56 -5.14", "Ga 7.22 -6.09 -2.03 → 7.16 -6.08 -2.12", "Ga 7.22 -3.02 -2.03 → 7.15 -3.04 -2.15", "O 3.76 1.53 -0.08 → 3.74 1.52 -0.07", "Ga 0.91 0.00 -5.09 → 0.93 0.01 -5.18", "O 1.07 -4.56 -6.45 → 1.07 -4.54 -6.45", "Ga 2.47 -1.54 1.27 → 2.38 -1.53 1.20", "Ga 2.47 1.54 1.27 → 2.39 1.50 1.23", "O 3.76 -1.53 -0.08 → 3.77 -1.52 -0.07", "Ga -2.30 0.00 -4.44 → -2.37 0.00 -4.50", "O -1.84 3.08 -2.65 → -1.85 3.03 -2.71", "O -1.84 -3.08 -2.65 → -1.89 -3.02 -2.67"]}, "run_times": ["r²SCAN single point, in the DFT code, 2 runs (91 atoms): 10 to 11 s each on 16 vCPUs (AMD EPYC).", "HSE06 single point, in the DFT code, 2 runs (91 atoms): 33 to 51 s each on 16 vCPUs (AMD EPYC).", "RPA+ single point on r²SCAN's orbitals, in the DFT code, 2 runs (91 atoms): 1,261 to 1,280 s each on 32 vCPUs (AMD EPYC).", "RPA+ single point on HSE06's orbitals, in the DFT code, 2 runs (91 atoms): 1,662 to 1,795 s each on 32 vCPUs (AMD EPYC)."]}